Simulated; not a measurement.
{"formula": "Ba2PdInO6", "space_group": "Fm-3m", "property": "relaxed structure and formation energy", "method": {"name": "r²SCAN", "program": "dft", "known_error": "On oxides and halides in our tests, it missed measured formation enthalpies by 0.07 eV per atom and volumes by 1% on average. Its competing phases and elements may have used any of our builds. Put on one zero, their energies agreed within 0.13 meV per atom in nine of ten, but about one magnetic run in fifty ended in another state."}, "notes": ["A learned potential took the relaxation's first steps, and DFT finished it. No distortion of lower symmetry was looked for, except any that an order of spins or orbitals brings, so the crystal may be unstable against one.", "The hull is built from a list of measured and predicted phases of these elements, in the same method. Most of those were relaxed by a learned potential and then loosely by DFT, which in a few left the potential's cell as it was.", "In our tests the cohesive energies of 22 transition metals missed by 0.4 eV per atom on average, and a compound carries its elements' errors in proportion.", "The states at the Fermi level are averaged over about 0.1 eV.", "The formation energy is relative to bcc Ba, fcc Pd (ferromagnetic in r²SCAN, unlike the real metal; the moments lower that metal by about 10 meV per Pd atom), tetragonal In and O₂ molecules.", "Our list of phases has no other structure of this formula, so none was compared.", "Without a U, r²SCAN can turn an insulating oxide or halide with moments into a metal.", "r²SCAN can give a metal moments that are too large, or that the real one lacks, and can choose the wrong order."], "caution": "Some of these results are doubtful; see the notes after them.", "structure": {"cell": {"a": 8.227}, "sites": [["Ba", "8c", 0.25, 0.25, 0.25], ["Pd", "4a", 0, 0, 0], ["In", "4b", 0.5, 0.5, 0.5], ["O", "24e", 0.2414, 0, 0]], "relaxed_in": "r²SCAN", "before_relaxation": {"source": "a calculated one from the Alexandria database", "space_group": "Fm-3m", "cell": {"a": 8.352}, "sites": [["Ba", "8c", 0.25, 0.25, 0.25], ["Pd", "4a", 0, 0, 0], ["In", "4b", 0.5, 0.5, 0.5], ["O", "24e", 0.2424, 0, 0]]}}, "values": {"formation_energy_eV_per_atom": -1.831, "energy_above_hull_meV_per_atom": 73, "cohesive_energy_eV_per_atom": 4.59, "band_gap_eV": 0.0, "states_at_fermi_level_per_eV_per_atom": 0.6, "unenhanced_sommerfeld_coefficient_mJ_per_K2_per_mol_of_atoms": 1.42, "density_g_per_cm3": 7.06, "volume_Å3_per_atom": 13.92, "magnetic_order": "ferromagnetic", "kind_of_order_is_decided_in_this_method": true, "net_moment_μB_per_formula_unit": 1.0, "dimensions_of_bonding": 3, "is_polar": false, "nearest_neighbours_Å": {"Pd–O": 1.99, "In–O": 2.13, "Ba–O": 2.91}, "neighbours": {"Ba": "12 O at 2.91 Å [BaO₁₂ cuboctahedron]", "Pd": "6 O at 1.99 Å [PdO₆ octahedron]", "In": "6 O at 2.13 Å [InO₆ octahedron]", "O": "1 Pd at 1.99 Å, 1 In at 2.13 Å (Pd–O–In 180°) and 4 Ba at 2.91 Å"}, "shortest_distances_of_other_pairs_Å": {"Ba–Pd": 3.56, "Ba–In": 3.56}, "lowest_mixture_of_other_formulas": [{"formula": "BaPdO3", "space_group": "P6_3cm", "share_of_atoms": 0.5, "formation_energy_eV_per_atom": -1.664, "structure_is_by_analogy": true}, {"formula": "BaIn2O4", "space_group": "P2_1/m", "share_of_atoms": 0.35, "formation_energy_eV_per_atom": -2.17, "structure_is_from": "OQMD"}, {"formula": "BaO2", "space_group": "I4/mmm", "share_of_atoms": 0.15, "formation_energy_eV_per_atom": -2.087, "structure_is_from": "the Materials Project"}], "energy_above_that_mixture_meV_per_atom": 73}, "notes_on_the_results": {"notes": ["Through its 12 O, Ba shares faces with 6 Ba, 4 Pd and 4 In, and corners with 12 Ba. Through its 6 O, Pd shares faces with 8 Ba, and corners with 6 In. Through its 6 O, In shares faces with 8 Ba, and corners with 6 Pd.", "The Pd ions lie on a symmetry axis and, by a rough count from the net moment, may have their d level partly filled. Uniform strains that split it led to no clearly lower state, but no run started from a Jahn–Teller distortion that alternates from ion to ion. So r²SCAN could have missed a gap that needs such a distortion, or an order of the orbitals or charges."]}, "run_times": {"relaxation_and_ground_state": ["The learned potential PET-MAD, first guess at the structure, which DFT may not use (10 atoms): 10 s on 4 vCPUs (AMD EPYC).", "r²SCAN single point, 13 runs: from 4 s (10 atoms, 6×6×6 k-mesh, spin-polarised, light settings) to 18 s (10 atoms, 1,024 k-points, spin-polarised) on 4 vCPUs (AMD EPYC), summing to 1.9 min.", "r²SCAN single point, 3 runs (spin-polarised): from 8 s (40 atoms, 64 k-points, light settings) to 33 s (40 atoms, 256 k-points) on 16 vCPUs (AMD EPYC), summing to 53 s.", "r²SCAN relaxation (10 atoms, 7×7×7 k-mesh, spin-polarised, 4 steps): 7 s on 16 vCPUs (AMD EPYC).", "r²SCAN single point with band energies (10 atoms, 1,024 k-points, bands at 72 k-points, spin-polarised): 11 s on 16 vCPUs (AMD EPYC).", "r²SCAN single point with band energies (10 atoms, 1,024 k-points, bands at 3 k-points, spin-polarised): 11 s on 4 vCPUs (AMD EPYC).", "Together these used 28 vCPU-minutes."]}}